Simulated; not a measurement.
{"formula": "NiMnS3", "space_group": "R-3", "property": "magnetic ground state among collinear orders", "method": {"name": "r²SCAN", "program": "dft", "known_error": "On metals of V to Ni other than oxides and halides in our tests, it told rightly whether a magnet has a net moment or is an antiferromagnet in 82 of 96, made strong magnets' net moments 14% too large on average, and gave moments to 13 of 22 that have no magnetic order. Its competing phases and elements may have used any of our builds. Put on one zero, their energies agreed within 0.13 meV per atom in nine of ten, but about one magnetic run in fifty ended in another state."}, "notes": ["The moments are spins alone, and a site's is that within a sphere whose radius is about 0.4 of its atom's shortest bond.", "The polarisation is averaged over about 0.1 eV.", "Moments that are too large can reverse the polarisation's sign, as they do in iron.", "In our tests r²SCAN made most magnetic metals' net moments too large, a few by over half. A weak moment can be several times too large, and even a large one may not be real."], "caution": "Some of these results are doubtful; see the notes after them.", "structure": {"cell": {"a": 5.868, "c": 15.9}, "sites": [["Ni", "6c", 0, 0, 0.1483], ["Mn", "6c", 0, 0, 0.3447], ["S", "18f", -0.0077, 0.3054, 0.7495]], "relaxed_in": "r²SCAN", "starting_structure": "a calculated one from the Alexandria database"}, "values": {"magnetic_order": "ferrimagnetic", "kind_of_order_is_decided_in_this_method": true, "net_moment_μB_per_formula_unit": 1.0, "magnetisation_T": 0.15, "site_moments_μB": {"Ni": -1.26, "Mn": 2.7, "S": -0.16}, "spin_polarisation_at_fermi_level_percent": 10, "list_of_orders": [{"order": "the ground state's order (spins opposed in all of the Mn–Ni pairs at 3.12 Å, none of the Mn–Mn pairs at 3.41 Å, none of the Ni–Ni pairs at 3.44 Å, all of the Mn–Ni pairs at 4.23 Å and all at 4.37 Å)", "energy_meV_per_magnetic_atom": 0}, {"order": "spins opposed in all of the Mn–Ni pairs at 3.12 Å, 1/3 of the Mn–Mn pairs at 3.41 Å, 2/3 of the Ni–Ni pairs at 3.44 Å, 1/3 of the Mn–Ni pairs at 4.23 Å and 2/3 at 4.37 Å", "energy_meV_per_magnetic_atom": 39}, {"order": "spins opposed in all of the Mn–Ni pairs at 3.12 Å, 2/3 of the Mn–Mn pairs at 3.41 Å, 1/3 of the Ni–Ni pairs at 3.44 Å, 2/3 of the Mn–Ni pairs at 4.23 Å and 1/3 at 4.37 Å", "energy_meV_per_magnetic_atom": 48}]}, "ground_state": {"method": "r²SCAN", "program": "dft", "energy_above_hull_meV_per_atom": 75}, "notes_on_the_results": {"notes": ["By their coarse meshes of k-points, the list's energies can be several meV off.", "Spins are opposed in all of the Mn–Ni pairs at 3.12 Å and in none of the Mn–Mn pairs at 3.41 Å.", "This is the lowest state found from 24 collinear starts. The list's distances and energies, per Ni or Mn atom, are from rougher runs with fewer k-points, on the structure relaxed from parallel spins. Some spins of a parallel start turned over by themselves, so there is no relaxed parallel state to compare with. The list leaves out further states, from +50 up.", "The minority spin has a gap of 0.73 eV, with the Fermi level within 0.05 eV of its lower edge.", "The ground state's bands, in r²SCAN, touch or overlap only slightly, and that functional can close a real gap."]}}